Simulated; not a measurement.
{"formula": "Th2Co17", "space_group": "R-3m", "property": "plasma frequency and Fermi velocity", "method": {"name": "r²SCAN", "program": "The DFT code and BoltzTraP2 26.3.1", "known_error": "In our tests on 28 metals, its plasma frequencies missed the measured ones by 13% in the median and were mostly too high, most of all in the magnets Fe and FeSn, at 1.7 and 2.6 times the measured."}, "notes": ["BoltzTraP2 interpolated the bands from 2128 irreducible k-points. The sums over the Fermi surface are at 300 K, without spin–orbit coupling. The plasma frequency is Drude's, unscreened. All electrons are taken to have one mean free path λ, which isn't calculated. Correlations that make electrons heavier are left out.", "These are the figures of the magnetic order that is given, and can change much with that order.", "The remaining notes are on the crystal's structure and ground state.", "r²SCAN can give a metal moments that are too large, or that the real one lacks, and can choose the wrong order."], "values": {"plasma_frequency_eV": 2.96, "rms_fermi_velocity_1e5_m_per_s": 2.04, "resistivity_times_mean_free_path_1e-16_ohm_m2": 17.7, "lowest_plasma_frequency_eV": 2.96, "highest_plasma_frequency_eV": 2.98, "resistivity_times_mean_free_path_along_best_axis_1e-16_ohm_m2": 16.9, "resistivity_times_mean_free_path_along_worst_axis_1e-16_ohm_m2": 18.1, "spin_polarisation_of_current_percent": 74}, "structure": {"cell": {"a": 8.338, "c": 12.183}, "sites": [["Th", "6c", 0, 0, 0.3431], ["Co", "6c", 0, 0, 0.095], ["Co", "9d", 0.5, 0, 0.5], ["Co", "18f", 0.2813, 0, 0], ["Co", "18h", 0.1648, 0.8352, 0.1787]], "relaxed_in": "r²SCAN", "starting_structure": "a calculated one from the Materials Project"}, "ground_state": {"method": "r²SCAN", "program": "dft", "energy_above_hull_meV_per_atom": 0, "magnetic_order": "ferromagnetic"}, "notes_on_the_results": {"notes": ["The plasma frequency is 2.96 eV in the ab plane and 2.98 along c, with a root mean square of 2.96.", "The resistivity times λ is 18.1 × 10⁻¹⁶ Ω m² in the ab plane and 16.9 along c, with a harmonic mean of 17.7.", "The mean plasma frequency is 2.76 eV for the majority spin and 1.07 eV for the minority spin, which add in squares. In these sums the two spins have 0.15 and 0.89 states per eV and atom, with root-mean-square velocities of 4.97 and 0.80 × 10⁵ m/s. With one relaxation time, the current's spin polarisation is 74%, in favour of the majority spin."]}, "run_times": {"this_property": ["r²SCAN single point with band energies, 25 runs (19 atoms, 400 k-points, spin-polarised): from 36 s (bands at 50 k-points) to 1.8 min (bands at 213 k-points) on 16 vCPUs (AMD EPYC), summing to 29 min.", "BoltzTraP2, band interpolation and Boltzmann transport, 5 runs (19 atoms): from 7 s (25 bands, 50 irreducible k-points) to 42 s (25 bands, 2,128 irreducible k-points) on 4 vCPUs (AMD EPYC), summing to 82 s.", "Together these used 7.9 vCPU-hours."]}}